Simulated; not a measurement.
{"formula": "CuAsO4", "space_group": "C2/m", "property": "point defect", "of": {"defect": "Co on Cu's site"}, "method": {"name": "HSE06 supercell at one k-point, with the atoms held where r²SCAN+rVV10 left them after a search in PBEsol, and corrected for its size", "program": "VASP 6.6.1, with our DFT code for the band gap and the permittivities, and pydefect 0.10.1 for the correction", "known_error": "Twelve levels of V to Ni in five semiconductors, none an oxide or halide, lay 0.2 eV too near the valence band on average and up to 0.75."}, "notes": ["Charges from +2 to −2 were calculated, in a supercell of 72 atoms whose images lie 9.6 Å apart. There, at one mean-value k-point, away from Γ, VASP relaxed 22 defect structures with PBEsol, and then, with r²SCAN+rVV10, the best at each charge that the defect held. A relaxation stops, often at its first step in the second functional, once it is predicted to gain under 4 meV more in the first or 8 meV in the second, and that gain is counted. One that runs out of steps may have up to 50 meV left. The size correction (after Kumagai and Oba) uses a static permittivity of 4.5 to 18.0 by axis.", "VASP then ran HSE06 on four of the defect's structures and on the perfect cell, with the atoms held. Those are the states that were stable in r²SCAN or might become so, with any other spin that lay lowest in PBEsol but that neither of the two could hold, and the hybrid hasn't tested any other charge. The valence-band top is the perfect cell's highest level, moved by r²SCAN's step from its k-point to the true top, and the gap of 2.1 eV is HSE06's by our DFT code.", "Where Co has a partly filled d or f shell, its levels are less sure, since its structures and spins come from semilocal functionals, and a hybrid too can misplace such a shell.", "An electron that might trap itself beside it wasn't sought. Only the nearest neighbours are listed, so longer bonds may be left out.", "The remaining notes are on the crystal's structure and ground state.", "In our tests on oxides and fluorides of Cu or Ag that is beyond divalent, the gap in r²SCAN+rVV10 was typically 45 to 65% narrower than HSE06's, which may itself be too wide."], "caution": "Some of these results are doubtful; see the notes after them.", "structure": {"cell": {"a": 9.242, "b": 2.711, "c": 5.917, "beta": 122.2}, "sites": [["Cu", "2a", 0, 0, 0], ["As", "2d", 0, 0.5, 0.5], ["O", "4i", 0.1514, 0, 0.586], ["O", "4i", 0.4394, 0, 0.1384]], "relaxed_in": "r²SCAN+rVV10", "starting_structure": "a calculated one from the Alexandria database"}, "values": {"host_band_gap_eV": 2.15, "stable_charges": [1, 0], "further_charges_may_be_stable": true, "transition_levels": [{"charges": "+1/0", "above_valence_band_eV": 0.08, "below_conduction_band_eV": 2.07}]}, "ground_state": {"method": "r²SCAN+rVV10", "program": "our DFT code", "energy_above_hull_meV_per_atom": 95, "magnetic_order": "none"}, "notes_on_the_results": {"notes": ["As the Fermi level rises through the gap, the defect's charge goes from +1 to 0. (+1/0) lies 0.08 eV above the valence-band top and 2.07 eV below the conduction-band bottom. No negative state was found to be stable in the gap.", "Counting from the valence-band top, the study from r²SCAN+rVV10's energies, in the same gap, has (+1/0) at 0.89 eV.", "At a charge of 0, with two unpaired electrons and 93% of the atoms' spin on one Co, it has 4 O at 1.81 Å, where Cu had 4 O at 1.82 Å. At a charge of +1, with three unpaired electrons and 70% of the atoms' spin on one Co, it has 4 O at 1.80 Å, where Cu had 4 O at 1.82 Å.", "In HSE06 some of the charge is in a band at a charge of +2, so that state is left out.", "These further numbers aren't settled. A state at a charge of −2 isn't counted, since a carrier is held only weakly or loosely, and a distortion that wasn't calculated might trap it. If it is counted, then by HSE06's own states, at +2, +1, 0 and −2, (0/−2) lies 0.41 eV below the conduction-band bottom.", "The level (+1/0) lies so near the valence-band top that the charge +1 may not be stable.", "The remaining notes are on the crystal's structure and ground state.", "Another structure of this formula, one built by analogy with a form of AuAsO₄, in space group C2/c, lies 16 meV per atom below the crystal."]}, "run_times": {"this_property": ["Our DFT code, r²SCAN single point, 2 runs (6 atoms): 6 s (144 k-points) and 8 s (675 k-points) on 4 vCPUs (AMD EPYC).", "Our DFT code, r²SCAN single point with band energies, 3 runs (6 atoms, 400 k-points): from 7 s (bands at 33 k-points) to 16 s (bands at 498 k-points) on 4 vCPUs (AMD EPYC), summing to 31 s.", "Our DFT code, HSE06 single point with band energies (6 atoms, 240 k-points, bands at 5 k-points): 69 s on 16 vCPUs (AMD EPYC).", "Our DFT code, r²SCAN single point with band energies (6 atoms, 288 k-points, bands at 4 k-points): 8 s on 4 vCPUs (AMD EPYC).", "Our DFT code, r²SCAN DFPT Γ-point phonons, permittivity and Born charges with their ground state (6 atoms, 400 k-points, further k-points of its own for the field's response): 18 s on 16 vCPUs (AMD EPYC).", "pydefect, finite-size charge corrections, 27 runs: 2 to 4 s each on 4 vCPUs, summing to 76 s.", "Its runs, timed or not, include those on the perfect crystal, and the semilocal search for the defect's structures."]}}